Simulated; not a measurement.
{"material": "amorphous Si₅₀B₄₅Li₅ oxide", "nominal_atomic_percent": {"B": 16.67, "Li": 1.85, "O": 62.96, "Si": 18.52}, "how_its_cells_were_made": "The learned potential PET-MAD-S 1.6 cooled 6 melts of about 98 atoms (starting temperature 4300 to 4500 K) at 120 K/ps, with its pressure corrected to DFT's, to 45% of their starting temperature, and then to 300 K in a few ps. VASP, in r²SCAN+rVV10 without spin, then relaxed each glass's atoms and volume at 0 K. Springs kept the hot anions from pairing. So fast a quench leaves more disorder than a real glass has, and the composition may really crystallise or unmix.", "cell": "Number 4 of 6. One cell's values scatter about the glass's.", "atoms_in_the_cell": {"B": 16, "Li": 2, "O": 61, "Si": 18}, "structure": {"method": "A learned potential's quench, last relaxed in r²SCAN+rVV10 by our DFT code.", "cubic_cell_side_angstrom": 10.739, "positions_angstrom": {"B": [[9.33, 3.55, 3.66], [7.08, 0.72, 7.01], [10.62, 6.41, 8.59], [0.28, 4.3, 5.28], [5.33, 3.39, 4.8], [3.66, 5.85, 8.07], [9.14, 0.73, 8.27], [3.31, 3.5, 7.68], [1.41, 0.75, 0.52], [3.2, 2.19, 4.63], [9.58, 4.64, 0.71], [2.84, 10.36, 7.61], [8.48, 5.48, 7.42], [5.54, 9.9, 5.51], [0.99, 0.0, 6.17], [1.3, 2.39, 6.46]], "Li": [[7.4, 3.07, 8.72], [9.85, 1.49, 5.45]], "O": [[10.0, 3.46, 0.14], [4.26, 9.2, 10.57], [5.67, 6.24, 5.83], [0.85, 5.77, 9.27], [4.88, 0.94, 10.0], [3.98, 0.38, 7.51], [0.64, 1.13, 6.85], [3.45, 5.71, 9.4], [3.61, 4.79, 7.23], [2.39, 9.89, 8.79], [2.15, 2.88, 7.49], [7.25, 4.87, 7.84], [8.96, 1.69, 9.24], [5.15, 10.33, 4.28], [8.24, 8.34, 8.95], [0.13, 3.24, 6.1], [9.2, 8.66, 6.4], [1.96, 10.25, 0.59], [10.41, 5.35, 1.52], [9.47, 8.62, 3.66], [0.1, 10.28, 5.22], [2.05, 7.82, 10.37], [2.01, 2.08, 5.21], [5.28, 0.03, 1.7], [2.17, 5.53, 0.83], [6.39, 3.71, 5.64], [7.06, 1.16, 3.39], [10.69, 7.76, 8.35], [1.67, 3.8, 2.62], [5.03, 8.77, 6.04], [4.33, 2.62, 5.33], [3.33, 1.9, 3.3], [3.21, 7.01, 5.03], [6.56, 2.71, 1.53], [8.33, 3.88, 2.76], [8.3, 5.75, 6.07], [8.78, 8.77, 0.95], [9.81, 10.3, 8.47], [6.55, 10.56, 6.17], [6.78, 9.91, 10.39], [8.72, 1.47, 1.24], [8.37, 5.17, 0.34], [8.46, 0.89, 7.06], [10.14, 4.49, 4.24], [3.91, 7.1, 7.58], [5.93, 5.28, 1.44], [0.65, 7.73, 5.26], [4.03, 3.48, 1.33], [0.17, 0.9, 10.71], [1.46, 6.41, 3.15], [7.89, 6.83, 2.44], [1.28, 5.21, 5.5], [5.31, 3.92, 3.56], [9.54, 5.65, 8.2], [6.83, 7.27, 0.09], [2.08, 1.84, 0.93], [2.14, 10.06, 6.46], [7.08, 9.29, 2.9], [6.36, 1.46, 7.91], [9.31, 2.19, 3.77], [4.32, 2.91, 8.42]], "Si": [[10.2, 8.78, 5.09], [7.91, 2.24, 2.47], [7.69, 8.58, 10.46], [5.31, 10.39, 0.14], [8.35, 8.39, 2.51], [5.48, 3.82, 1.95], [1.67, 6.59, 4.73], [4.81, 1.39, 8.47], [2.14, 6.24, 10.15], [9.48, 8.77, 8.0], [1.2, 5.25, 2.07], [2.78, 2.75, 2.04], [9.66, 1.89, 0.02], [2.67, 9.29, 10.26], [7.28, 6.09, 1.13], [4.43, 7.28, 6.05], [6.16, 10.61, 3.04], [6.76, 5.15, 6.23]]}}, "density": {"method": "The volume that VASP's r²SCAN+rVV10 gave after the learned potential's quench.", "known_error": "It was 4% from the measured density (root mean square) in 45 oxide glasses and dense films.", "g_per_cm3": 2.24}, "thermal_conductivity": {"method": "Calculated by the harmonic theory of Allen and Feldman, in r²SCAN+rVV10 without spin, by our plane-wave PAW DFT code. That relaxed the cell's atoms again at its volume, to 0.003 eV/Å, and found its force constants by perturbation theory, at 500 eV and Γ. They were interpolated to 4×4×4 wavevectors, with the long-ranged forces of the Born charges. A mode's diffusivity sums its couplings to the others by the heat flux, and we gave that sum's delta function a Gaussian's standard deviation of 1.8 meV, which is four spacings of the lower half of the modes. The modes have Bose–Einstein statistics, and the structure is frozen at every temperature. Anharmonicity, the long free paths of sound waves, any electrons' heat and a film's interfaces are left out.", "known_error": "It usually reads low, and it failed its check on films. For about 55 bulk oxide glasses at room temperature, it gave a median 0.8 of the measured value, and 0.65 to 1.1 for eight in ten. About a quarter of those were measured as diffusivities, which we multiplied by our own heat capacities. For 19 oxide and nitride films the median was 0.8 too, but that range was 0.5 to 1.6, and it predicted the changes between one laboratory's films no better than assuming none. In–Zn and In–Ga–Zn oxides read 0.45 to 0.75, and no oxide of Hf or Zr could be checked. Other temperatures are nearly unchecked, and the cold values can be much lower still, as Si₃N₄'s was at 100 K.", "at_300_k_w_per_m_k": 0.848, "along_x_y_and_z_at_300_k_w_per_m_k": [0.905, 0.835, 0.804], "by_temperature_w_per_m_k": {"100 K": 0.43, "150 K": 0.584, "200 K": 0.696, "250 K": 0.781, "300 K": 0.848, "400 K": 0.944, "500 K": 1.01, "600 K": 1.05}}, "dielectric_response": {"method": "Perturbation theory in r²SCAN+rVV10 by our DFT code, on a shifted 2×2×2 mesh, with the ions' part from the harmonic modes at Γ. One soft mode can dominate that part in a cell.", "known_error": "These weren't themselves checked against measurements. In 356 oxide cells both constants were a median 2% above those of a method in VASP, whose static constant erred by about 25% against measured oxides. That one was 1.6 to 1.8 times too high for five of nine films with much La or Zr, and only 0.4 to 0.6 of the four highest measured constants, those of Nb₂O₅, SrTa₂O₆, LaLuO₃ and a bismuth borate.", "electronic_dielectric_constant": 2.26, "static_dielectric_constant": 4.26, "mean_born_charges_e": {"B": 2.23, "Li": 1.11, "O": -1.59, "Si": 3.28}}, "run_times": ["r²SCAN+rVV10 relaxation, perturbation theory with a field and Allen–Feldman sums in our DFT code (97 atoms): 346 s on 16 vCPUs (AMD EPYC)."]}